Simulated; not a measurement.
{"formula": "Rb2NaCo(CN)6", "space_group": "P2_1/c", "property": "electric field gradients and quadrupole couplings", "method": {"name": "r²SCAN", "program": "dft", "known_error": "In our tests on 74 crystals, 83 quadrupole couplings of various elements lay typically 10% from the measured ones, and within 25% four times in five, though small ones can be far off."}, "notes": ["The gradients are for atoms at rest. Vzz is the tensor's principal value of largest size. A coupling is the size of eQVzz/h, for the isotope's tabulated quadrupole moment Q (Stone, IAEA, INDC(NDS)-0833, 2021). A site's number counts its element's sites in the structure's order.", "The remaining notes are on the crystal's structure and ground state.", "The gap in r²SCAN is typically 20 to 30% too narrow, by our tests.", "r²SCAN puts the magnetic metals Cr, Fe and Co too low in energy beside many of their compounds, so this crystal's energy above the hull may be too high."], "caution": "Some of these results are doubtful; see the notes after them.", "structure": {"cell": {"a": 7.199, "b": 7.654, "c": 12.594, "beta": 124.1}, "sites": [["Rb", "4e", 0.2237, 0.0731, 0.7484], ["Na", "2a", 0, 0, 0], ["Co", "2d", 0.5, 0, 0.5], ["C", "4e", 0.2563, 0.1349, 0.4676], ["C", "4e", 0.3279, 0.7033, 0.9608], ["C", "4e", 0.4, 0.0192, 0.3277], ["N", "4e", 0.1035, 0.2186, 0.4454], ["N", "4e", 0.2181, 0.6721, 0.4353], ["N", "4e", 0.3366, 0.0343, 0.2205]], "relaxed_in": "r²SCAN", "starting_structure": "a calculated one from the Materials Project"}, "values": {"sites": {"Rb": {"Vzz_1e21_V_per_m2": -1.91, "asymmetry": 0.64, "isotope": "87Rb", "quadrupole_coupling_size_MHz": 6.17, "highest_NQR_line_MHz": 3.29}, "Na": {"Vzz_1e21_V_per_m2": -0.177, "asymmetry": 0.81, "Vzz_axis": "at 15° to its shortest bond (to N)", "isotope": "23Na", "quadrupole_coupling_size_MHz": 0.445, "highest_NQR_line_MHz": 0.246}, "Co": {"Vzz_1e21_V_per_m2": -0.36, "asymmetry": 0.25, "isotope": "59Co", "quadrupole_coupling_size_MHz": 3.67, "highest_NQR_line_MHz": 0.781}, "C1": {"Vzz_1e21_V_per_m2": -5.5, "asymmetry": 0.01}, "C2": {"Vzz_1e21_V_per_m2": -5.54, "asymmetry": 0.02}, "C3": {"Vzz_1e21_V_per_m2": -5.53, "asymmetry": 0.03}, "N1": {"Vzz_1e21_V_per_m2": -7.48, "asymmetry": 0.06, "isotope": "14N", "quadrupole_coupling_size_MHz": 3.7, "highest_NQR_line_MHz": 2.82}, "N2": {"Vzz_1e21_V_per_m2": -7.23, "asymmetry": 0.08, "isotope": "14N", "quadrupole_coupling_size_MHz": 3.57, "highest_NQR_line_MHz": 2.75}, "N3": {"Vzz_1e21_V_per_m2": -7.36, "asymmetry": 0.03, "isotope": "14N", "quadrupole_coupling_size_MHz": 3.64, "highest_NQR_line_MHz": 2.76}}}, "ground_state": {"method": "r²SCAN", "program": "dft", "energy_above_hull_meV_per_atom": 46, "magnetic_order": "none"}, "notes_on_the_results": {"notes": ["Where the asymmetry is near 1, Vzz's sign and axis say little."]}, "run_times": {"this_property": ["r²SCAN single point with electric field gradients (32 atoms, 72 k-points): 17 s on 16 vCPUs (AMD EPYC)."]}}